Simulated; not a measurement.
{"film": "amorphous Ga–Zn oxide (Ga:Zn = 1:1)", "defect": "one added H", "method": "Plane-wave PAW DFT in VASP 6.6.1, with the potentials In_d, Ga_d_GW, Zn, O and H, at 450 eV, in a periodic amorphous cell of about 72 metal atoms, made self-consistent at the one k-point (¼, ¼, ¼). Each run begins with a rough one in PBEsol, which in a charged cell gives a BRMIX warning, as it starts from neutral atoms. Every run is a single point at a structure that r²SCAN relaxed in our DFT code, in a cell that a learned potential had quenched. A defect's structure is a minimum from a search about one site. It needn't be the lowest there, nor its charge the stable one. The cell has one defect for about 100 O, and a uniform background cancels any charge. Its O are matched to the perfect film's by the least movement, which also names any vacant site, and a distance from the defect is from the nearest of that site and its H. r²SCAN and LAK are meta-GGAs, and HSE06 is a screened hybrid. A quadrupole coupling, as NMR sees it, is C_Q = eQV_zz/h, where V_zz is the largest principal value in size of the electric field gradient at the nucleus, with the atoms at rest and no spin. η is that tensor's asymmetry, from 0 to 1, and near 1 the sign of C_Q means little. Q is 2.85783 for ²H, −25.58 for ¹⁷O, 772 for ¹¹⁵In, 107 for ⁷¹Ga and 122 for ⁶⁷Zn, in mb (Pyykkö, Mol. Phys. 116, 1328, 2018), the last good to 8%. The cores are frozen, so their polarisation is left out. The atoms described are any H, any hydroxyl's O, the nearest metal to any H on metal and, where electrons are trapped, the nearby metal or pair of metals whose spheres gain most s electrons in r²SCAN. Beside an H, those must also match the metals that hold the electrons in our DFT code. If that leaves no O or no metal, the most changed one is added, which is that within 4 Å whose 1s level the defect moves most, up or down. In, Ga and Zn count as bonded to O within 2.65, 2.35 and 2.5 Å, and to H within 2.45, 2.2 and 2.25, and H to O within 1.3.", "film's_making": "The film is modelled by 8 cubic, periodic and stoichiometric cells of 162 atoms, with no surface and no hydrogen of their own. A learned potential cooled each from a melt, at 10 K/ps from 1,900 to 700 K, at no pressure. r²SCAN relaxed the cells to zero pressure, though a cube keeps a shear stress of about 1 GPa, and aged them: it put a vacancy (neutral, and +2) or a proton at each O, or a hydride beside each metal atom, relaxed, undid that and relaxed again, and kept any form that was over 0.04 eV lower with no O–O or metal–metal bond. A wider search can still find lower ones. A sputtered or ALD film isn't made so, and its structure may differ.", "known_errors": "Against PySCF's r²SCAN with all electrons in 11 small molecules, the gradients at In, Ga and Zn were on average 10 to 12% too small with the usual potentials, and 2 to 4% with semicore ones, which free the next s and p shells. With either they were about 4% too small at O, and 3% too large at H. In four cells of amorphous InGaZnO₄, semicore potentials raised In's by 10%, Ga's by 9% and Zn's by 4%. No value here is corrected for that. In five defects' cells with the usual potentials, a cutoff of 600 eV or four k-points moved an element's in r²SCAN by under 1% on average. No larger cell was tried, and no second code has repeated a film.", "lab_check": "Against seven measured couplings of Zn, Ga and O in crystalline oxides and hydroxides, r²SCAN's median miss was 20%, which misses our bar of 15%, LAK's 20% and HSE06's 18%. r²SCAN's were 20 to 26% too small at three Ga, 43% at the one Zn, and up to 17% too large at three O. With semicore potentials, which we tried afterwards, its median miss was 18%. We found none at In or H, or in a film.", "series": "Quadrupole couplings: added H atoms in amorphous Ga–Zn oxide (Ga:Zn = 1:1)", "cell": {"name": "cell 7, site 87", "atoms_with_no_defect": "Ga36 Zn36 O90", "side_Å": 12.69, "film's_density_g/cm³": 5.17}, "charge": "−1", "hydrogen_is": "a hydroxyl", "atoms_within_4_Å_of_the_defect_or_described_below,_by_their_numbers_in_this_cell,_xyz_in_Å": "H 162: 0.00 0.00 0.00; O 140: -0.20 0.94 0.16; O 87: 0.02 -2.33 -0.14; Zn 54: 1.55 1.74 -0.34; Ga 33: -1.02 0.99 1.90; Zn 44: -1.57 -1.74 0.71; O 122: -0.64 -0.81 2.22; O 103: -2.56 -0.02 0.54; Zn 37: -2.14 1.11 -1.08; O 146: 1.77 0.60 -1.93; Ga 22: 0.16 -2.51 -1.94; O 101: -1.11 -1.47 -2.72; Zn 46: 1.88 0.29 2.73; O 95: -0.94 1.71 -2.70; O 127: 2.48 1.73 1.40; O 84: 0.35 1.54 3.16; Ga 10: 0.78 1.33 -3.32; O 128: 2.43 -1.55 2.29; O 137: 0.94 3.50 -0.97; Ga 13: 2.97 -0.79 -2.20; O 105: -2.21 2.37 2.00; Zn 51: 0.75 -3.58 1.19; O 120: 1.86 -2.23 -2.61; Ga 11: -2.92 -1.79 -2.06; O 124: -3.41 0.00 -2.09; Zn 63: -3.37 -3.48 -0.41", "about_this_form": ["Its H is bonded as at charge +1, and metals nearby trap the two further electrons. Except in Ga-rich films with no In, such forms nearly always lie over their site's form at +1 in HSE06, even with the Fermi level at the conduction edge.", "The film doesn't go back once this defect is undone, so its changes include a lasting rearrangement."], "nuclei": [{"nucleus": "²H of atom 162", "is": "a hydroxyl's H", "neighbours_(and_how_many_O_each_metal_has)": "nearest O at 0.972 and 2.34 Å; its O has Ga at 1.93 Å (5 O), Zn at 1.98 Å (4 O), Zn at 2.31 Å (5 O)", "C_Q_MHz": {"r²SCAN": 0.277, "LAK": 0.277, "HSE06": 0.278}, "η": {"r²SCAN": 0.05, "LAK": 0.05, "HSE06": 0.05}}, {"nucleus": "¹⁷O of atom 140", "is": "a hydroxyl's O", "neighbours_(and_how_many_O_each_metal_has)": "Ga at 1.93 Å (5 O), Zn at 1.98 Å (4 O), Zn at 2.31 Å (5 O); H at 0.972 Å", "from_the_defect_Å": 0.97, "in_the_perfect_film": "Ga at 1.90 Å (4 O), Zn at 1.98 Å (4 O), Zn at 1.99 Å (4 O), Zn at 2.03 Å (4 O)", "moved_from_there_Å": 0.38, "in_the_perfect_film_in_r²SCAN": {"C_Q_MHz": -2.6, "η": 0.79}, "C_Q_MHz": {"r²SCAN": -6.55, "LAK": -6.9, "HSE06": -6.53}, "η": {"r²SCAN": 0.3, "LAK": 0.26, "HSE06": 0.33}}, {"nucleus": "⁷¹Ga of atom 11", "is": "a metal with a share of the trapped electrons", "neighbours": "O at 1.86, 1.90 and 1.95 Å; nearest metal Zn at 2.40 Å", "from_the_defect_Å": 4.0, "in_the_perfect_film": "O at 1.82, 1.82, 1.88 and 1.89 Å; nearest metal Ga at 3.13 Å", "moved_from_there_Å": 0.3, "s_electrons_gained_in_r²SCAN": 0.13, "in_the_perfect_film_in_r²SCAN": {"C_Q_MHz": -19.1, "η": 0.07}, "C_Q_MHz": {"r²SCAN": -23.8, "LAK": -25.1, "HSE06": -25.1}, "η": {"r²SCAN": 0.64, "LAK": 0.61, "HSE06": 0.62}}, {"nucleus": "⁶⁷Zn of atom 63", "is": "a metal with a share of the trapped electrons", "neighbours": "O at 1.89, 1.93 and 2.18 Å; nearest metal Ga at 2.40 Å", "from_the_defect_Å": 4.86, "in_the_perfect_film": "O at 1.85, 1.93, 1.94 and 2.14 Å; nearest metal Ga at 2.77 Å", "moved_from_there_Å": 0.64, "s_electrons_gained_in_r²SCAN": 0.08, "in_the_perfect_film_in_r²SCAN": {"C_Q_MHz": 37.4, "η": 0.51}, "C_Q_MHz": {"r²SCAN": 27.7, "LAK": 28.6, "HSE06": 29.2}, "η": {"r²SCAN": 0.35, "LAK": 0.39, "HSE06": 0.41}}], "other_atoms_within_4_Å": {"columns": "the atom (and its neighbours), its distance from the defect in Å, C_Q in MHz in the perfect film in r²SCAN, the same here in r²SCAN, LAK and HSE06, and η here in r²SCAN", "rows": ["O 87 (GaZn2) 2.34 4.16 3.72 -3.46 3.88 0.98", "Zn 54 (4 O) 2.35 -7.6 -9.4 -9.5 -9.8 0.92", "Ga 33 (5 O, was 4 O) 2.37 21.8 -25.4 -25.7 -26.6 0.62", "Zn 44 (4 O) 2.45 -23.6 -22.4 -22.6 -23.2 0.70", "O 122 (Ga2Zn) 2.45 4.22 -4.31 -4.08 -4.53 0.74", "O 103 (Ga2Zn2) 2.62 -3.35 -3.27 -3.12 -3.42 0.66", "Zn 37 (5 O, was 4 O) 2.64 11.2 15.4 15.7 15.7 0.93", "O 146 (Ga2Zn) 2.68 5.32 5.07 4.70 5.28 0.39", "Ga 22 (4 O) 3.17 12.6 16.2 16.4 16.9 0.23", "O 101 (Ga3) 3.29 5.57 5.04 4.69 5.23 0.28", "Zn 46 (4 O) 3.33 25.7 -22.5 -22.9 -23.3 0.94", "O 95 (GaZn3) 3.34 -3.16 -3.01 -2.86 -3.13 0.74", "O 127 (GaZn3) 3.34 2.34 -2.04 -1.87 -2.17 0.99", "O 84 (GaZn3) 3.53 3.03 2.64 2.48 2.73 0.13", "Ga 10 (4 O) 3.66 -8.0 -5.4 -5.2 -5.6 0.46", "O 128 (Ga2Zn) 3.68 4.08 4.80 4.55 4.95 0.74", "O 137 (GaZn3) 3.75 1.67 1.72 1.62 1.80 0.92", "Ga 13 (4 O) 3.78 -13.5 -13.9 -13.9 -14.6 0.34", "O 105 (GaZn2) 3.81 -5.12 5.15 4.92 5.28 0.93", "Zn 51 (4 O) 3.85 -18.5 -20.6 -20.9 -21.4 0.96", "O 120 (Ga3) 3.90 4.98 5.25 4.86 5.49 0.25", "O 124 (Ga2Zn) 4.00 5.78 5.69 5.34 5.85 0.54"]}, "run_times": ["r²SCAN ground state, with core levels and field gradients, in VASP, 2 runs (162 to 163 atoms): 367 to 645 s each on 16 vCPUs (AMD EPYC).", "LAK ground state, with core levels and field gradients, in VASP (163 atoms): 634 s on 16 vCPUs (AMD EPYC).", "HSE06 ground state, with core levels and field gradients, in VASP (163 atoms): 4,249 s on 16 vCPUs (AMD EPYC)."]}